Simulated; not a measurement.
{"formula": "Sr2YAlS5", "space_group": "Cmc2_1", "property": "effective masses", "method": {"name": "r²SCAN without spin–orbit coupling or phonons, as the bare bands' conductivity masses, averaged over each edge's carriers at 300 K", "program": "The DFT code and BoltzTraP2 26.3.1", "known_error": "In our tests against HSE06 with spin–orbit coupling, r²SCAN's mean masses were 8% off for the electrons of 12 semiconductors and 13% off for the holes of nine, which were mostly too light."}, "notes": ["A carrier's mass is the harmonic mean over directions.", "The distance to the next band is the least at one k-point, among the states within 0.1 eV of the edge.", "Coordinates of k are in the reciprocal axes of the conventional cell.", "The remaining notes are on the crystal's structure and ground state.", "The gap in r²SCAN is typically 20 to 30% too narrow, by our tests."], "values": {"electron_mass_mₑ": 0.52, "electron_masses_by_direction_mₑ": {"along a": 0.32, "along c": 0.49, "along b": 1.6}, "electron_density_of_states_mass_mₑ": 0.61, "effective_density_of_conduction_states_at_300_K_per_cm3": 1.2e+19, "conduction_bottom_at": "zone-boundary point k = (0, 1, 0)", "distance_to_the_next_conduction_band_eV": 0.45, "hole_mass_mₑ": 1.1, "hole_masses_by_direction_mₑ": {"along b": 0.49, "along a": 2.5, "along c": 3.3}, "hole_density_of_states_mass_mₑ": 1.4, "effective_density_of_valence_states_at_300_K_per_cm3": 4.2e+19, "valence_top_at": "Γ", "distance_to_the_next_valence_band_eV": 0.0}, "structure": {"cell": {"a": 3.943, "b": 17.657, "c": 12.423}, "sites": [["Sr", "4a", 0, 0.1146, 0], ["Sr", "4a", 0, 0.1262, 0.3548], ["Y", "4a", 0, 0.2066, 0.6523], ["Al", "4a", 0, 0.4437, 0.253], ["S", "4a", 0, 0.0427, 0.6549], ["S", "4a", 0, 0.2935, 0.0056], ["S", "4a", 0, 0.3196, 0.3066], ["S", "4a", 0, 0.3547, 0.6745], ["S", "4a", 0, 0.4975, 0.9086]], "relaxed_in": "r²SCAN", "starting_structure": "a calculated one from the Alexandria database"}, "ground_state": {"method": "r²SCAN", "program": "dft", "energy_above_hull_meV_per_atom": 20, "magnetic_order": "none"}, "run_times": {"this_property": ["r²SCAN single point with band energies, 6 runs (18 atoms, 24 k-points): from 13 s (bands at 34 k-points) to 37 s (bands at 320 k-points) on 16 vCPUs (AMD EPYC), summing to 2.8 min.", "BoltzTraP2, band interpolation and Boltzmann transport (18 atoms, 9 bands, 412 irreducible k-points): 13 s on 4 vCPUs (AMD EPYC).", "Together these used 45 vCPU-minutes."]}}